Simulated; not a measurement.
{"formula": "ScSi", "space_group": "Cmcm", "property": "relaxed structure and formation energy", "method": {"name": "r²SCAN", "program": "dft", "known_error": "On alloys and other crystals with few anions or none in our tests, it missed measured formation enthalpies by 0.05 eV per atom and volumes by 1.5% on average."}, "notes": ["A learned potential took the relaxation's first steps, and DFT finished it. No distortion of lower symmetry was looked for, except any that an order of spins or orbitals brings, so the crystal may be unstable against one.", "The hull is built from a list of measured and predicted phases of these elements, in the same method. Most of those were relaxed by a learned potential and then loosely by DFT, which in a few left the potential's cell as it was.", "In our tests the cohesive energies of 22 transition metals missed by 0.4 eV per atom on average, and a compound carries its elements' errors in proportion.", "The states at the Fermi level are averaged over about 0.1 eV.", "The formation energy is relative to hcp Sc (ferromagnetic in r²SCAN, unlike the real metal; the moments lower it by about 40 meV per atom) and diamond Si.", "Our list of phases has no other structure of this formula, so none was compared."], "structure": {"cell": {"a": 3.992, "b": 9.892, "c": 3.663}, "sites": [["Sc", "4c", 0, 0.139, 0.25], ["Si", "4c", 0, 0.4193, 0.25]], "relaxed_in": "r²SCAN", "before_relaxation": {"source": "a calculated one from the Materials Project", "space_group": "Cmcm", "cell": {"a": 3.994, "b": 9.907, "c": 3.667}, "sites": [["Sc", "4c", 0, 0.1392, 0.25], ["Si", "4c", 0, 0.4194, 0.25]]}}, "values": {"formation_energy_eV_per_atom": -0.87, "energy_above_hull_meV_per_atom": 0, "cohesive_energy_eV_per_atom": 5.22, "band_gap_eV": 0.0, "states_at_fermi_level_per_eV_per_atom": 0.49, "unenhanced_sommerfeld_coefficient_mJ_per_K2_per_mol_of_atoms": 1.14, "density_g_per_cm3": 3.35, "volume_Å3_per_atom": 18.08, "magnetic_order": "none", "dimensions_of_bonding": 3, "is_polar": false, "nearest_neighbours_Å": {"Si–Si": 2.43, "Sc–Si": 2.77}, "neighbours": {"Sc": "7 Si (5 at 2.77 and 2 at 2.95 Å) and 8 Sc (2 at 3.30, 4 at 3.49 and 2 at 3.66 Å)", "Si": "2 Si at 2.43 Å (98° apart) and 7 Sc (5 at 2.77 and 2 at 2.95 Å)"}, "lowest_mixture_of_other_formulas": [{"formula": "Sc11Si10", "space_group": "I4/mmm", "share_of_atoms": 0.656, "formation_energy_eV_per_atom": -0.807, "structure_is_by_analogy": true}, {"formula": "Sc5Si6", "space_group": "Cmmm", "share_of_atoms": 0.344, "formation_energy_eV_per_atom": -0.761, "structure_is_from": "Alexandria"}], "energy_above_that_mixture_meV_per_atom": -78}, "measured": ["Measured: band gap 0 eV (metallic, no gap).", "Measured: density 3.363 g/cm³ (X-ray).", "Measured: density 3.36 g/cm³ (CrB type)."], "notes_on_the_results": {"notes": ["The relaxed crystal is itself among the listed phases, one from the Materials Project, and the Materials Project or the COD lists a sample in its space group.", "No lower state came from starting with parallel or opposed spins."]}, "run_times": {"relaxation_and_ground_state": ["r²SCAN single point, 11 runs: from 2 s (4 atoms, 540 k-points, light settings) to 25 s (8 atoms, 224 k-points, spin-polarised, light settings) on 4 vCPUs, summing to 2.5 min.", "r²SCAN single point (8 atoms, 270 k-points, spin-polarised, light settings): 8 s on 16 vCPUs (AMD EPYC).", "r²SCAN relaxation (4 atoms, 480 k-points, 7 steps): 25 s on 4 vCPUs (AMD EPYC).", "r²SCAN relaxation (4 atoms, 2,880 k-points, 6 steps): 18 s on 16 vCPUs (AMD EPYC).", "r²SCAN single point with band energies (4 atoms, 560 k-points, bands at 491 k-points): 18 s on 4 vCPUs (Intel Xeon).", "Together these used 20 vCPU-minutes."]}}